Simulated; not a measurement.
{"formula": "C5H4BaN2O5", "space_group": "P-1", "property": "electric field gradients and quadrupole couplings", "method": {"name": "r²SCAN+rVV10", "program": "dft", "known_error": "In our tests on 74 crystals, 83 quadrupole couplings of various elements lay typically 10% from the measured ones, and within 25% four times in five, though small ones can be far off."}, "notes": ["The gradients are for atoms at rest. Vzz is the tensor's principal value of largest size. A coupling is the size of eQVzz/h, for the isotope's tabulated quadrupole moment Q (Stone, IAEA, INDC(NDS)-0833, 2021). A site's number counts its element's sites in the structure's order.", "Our tests had no ²H, and no ¹⁴N in a molecule. Where water or a CH₃, NH₃ or NH₄ group turns, a measured coupling is an average, and can be far smaller.", "The remaining notes are on the crystal's structure and ground state.", "The gap in r²SCAN+rVV10 is typically 20 to 30% too narrow, by our tests."], "caution": "Some of these results are doubtful; see the notes after them.", "values": {"sites": {"Ba1": {"Vzz_1e21_V_per_m2": 8.22, "asymmetry": 0.8, "isotope": "137Ba", "quadrupole_coupling_size_MHz": 46.9, "highest_NQR_line_MHz": 25.8}, "Ba2": {"Vzz_1e21_V_per_m2": 5.84, "asymmetry": 0.68, "isotope": "137Ba", "quadrupole_coupling_size_MHz": 33.3, "highest_NQR_line_MHz": 17.9}, "C1": {"Vzz_1e21_V_per_m2": 3.81, "asymmetry": 0.32}, "C2": {"Vzz_1e21_V_per_m2": 3.46, "asymmetry": 0.1}, "C3": {"Vzz_1e21_V_per_m2": -1.5, "asymmetry": 0.58}, "C4": {"Vzz_1e21_V_per_m2": 2.1, "asymmetry": 0.04}, "C5": {"Vzz_1e21_V_per_m2": -2.26, "asymmetry": 0.11}, "C6": {"Vzz_1e21_V_per_m2": 2.12, "asymmetry": 0.2}, "C7": {"Vzz_1e21_V_per_m2": -1.58, "asymmetry": 0.68}, "C8": {"Vzz_1e21_V_per_m2": -2.2, "asymmetry": 0.16}, "C9": {"Vzz_1e21_V_per_m2": 3.52, "asymmetry": 0.15}, "C10": {"Vzz_1e21_V_per_m2": 3.58, "asymmetry": 0.22}, "O1": {"Vzz_1e21_V_per_m2": -12.7, "asymmetry": 0.54, "isotope": "17O", "quadrupole_coupling_size_MHz": 7.89, "highest_NQR_line_MHz": 2.25}, "O2": {"Vzz_1e21_V_per_m2": -12.4, "asymmetry": 0.64, "isotope": "17O", "quadrupole_coupling_size_MHz": 7.68, "highest_NQR_line_MHz": 2.16}, "O3": {"Vzz_1e21_V_per_m2": -12.4, "asymmetry": 0.59, "isotope": "17O", "quadrupole_coupling_size_MHz": 7.65, "highest_NQR_line_MHz": 2.16}, "O4": {"Vzz_1e21_V_per_m2": -12.4, "asymmetry": 0.54, "isotope": "17O", "quadrupole_coupling_size_MHz": 7.7, "highest_NQR_line_MHz": 2.2}, "O5": {"Vzz_1e21_V_per_m2": -13.5, "asymmetry": 0.84, "isotope": "17O", "quadrupole_coupling_size_MHz": 8.37, "highest_NQR_line_MHz": 2.27}, "O6": {"Vzz_1e21_V_per_m2": -12.7, "asymmetry": 0.64, "isotope": "17O", "quadrupole_coupling_size_MHz": 7.85, "highest_NQR_line_MHz": 2.2}, "O7": {"Vzz_1e21_V_per_m2": -12.4, "asymmetry": 0.67, "isotope": "17O", "quadrupole_coupling_size_MHz": 7.65, "highest_NQR_line_MHz": 2.14}, "O8": {"Vzz_1e21_V_per_m2": -12.7, "asymmetry": 0.57, "isotope": "17O", "quadrupole_coupling_size_MHz": 7.88, "highest_NQR_line_MHz": 2.24}, "O9": {"Vzz_1e21_V_per_m2": -13.2, "asymmetry": 0.47, "isotope": "17O", "quadrupole_coupling_size_MHz": 8.19, "highest_NQR_line_MHz": 2.36}, "O10": {"Vzz_1e21_V_per_m2": -13.5, "asymmetry": 0.87, "isotope": "17O", "quadrupole_coupling_size_MHz": 8.34, "highest_NQR_line_MHz": 2.25}, "N1": {"Vzz_1e21_V_per_m2": 5.26, "asymmetry": 0.96, "Vzz_axis": "at 71° to the line to its nearest atom, an H", "isotope": "14N", "quadrupole_coupling_size_MHz": 2.6, "highest_NQR_line_MHz": 2.58}, "N2": {"Vzz_1e21_V_per_m2": -8.48, "asymmetry": 0.72, "Vzz_axis": "at 69° to its shortest bond (to N)", "isotope": "14N", "quadrupole_coupling_size_MHz": 4.19, "highest_NQR_line_MHz": 3.89}, "N3": {"Vzz_1e21_V_per_m2": -8.7, "asymmetry": 0.64, "Vzz_axis": "at 68° to its shortest bond (to N)", "isotope": "14N", "quadrupole_coupling_size_MHz": 4.3, "highest_NQR_line_MHz": 3.91}, "N4": {"Vzz_1e21_V_per_m2": 5.17, "asymmetry": 0.82, "Vzz_axis": "at 73° to the line to its nearest atom, an H", "isotope": "14N", "quadrupole_coupling_size_MHz": 2.56, "highest_NQR_line_MHz": 2.44}, "H1": {"Vzz_1e21_V_per_m2": 2.82, "asymmetry": 0.16, "isotope": "2H", "quadrupole_coupling_size_MHz": 0.195, "highest_NQR_line_MHz": 0.154}, "H2": {"Vzz_1e21_V_per_m2": 3.04, "asymmetry": 0.05, "isotope": "2H", "quadrupole_coupling_size_MHz": 0.21, "highest_NQR_line_MHz": 0.16}, "H3": {"Vzz_1e21_V_per_m2": 3.3, "asymmetry": 0.13, "isotope": "2H", "quadrupole_coupling_size_MHz": 0.228, "highest_NQR_line_MHz": 0.178}, "H4": {"Vzz_1e21_V_per_m2": 4.15, "asymmetry": 0.09, "isotope": "2H", "quadrupole_coupling_size_MHz": 0.286, "highest_NQR_line_MHz": 0.221}, "H5": {"Vzz_1e21_V_per_m2": 2.94, "asymmetry": 0.04, "isotope": "2H", "quadrupole_coupling_size_MHz": 0.203, "highest_NQR_line_MHz": 0.154}, "H6": {"Vzz_1e21_V_per_m2": 2.74, "asymmetry": 0.16, "isotope": "2H", "quadrupole_coupling_size_MHz": 0.189, "highest_NQR_line_MHz": 0.15}, "H7": {"Vzz_1e21_V_per_m2": 4.0, "asymmetry": 0.09, "isotope": "2H", "quadrupole_coupling_size_MHz": 0.276, "highest_NQR_line_MHz": 0.214}, "H8": {"Vzz_1e21_V_per_m2": 3.22, "asymmetry": 0.13, "isotope": "2H", "quadrupole_coupling_size_MHz": 0.222, "highest_NQR_line_MHz": 0.174}}}, "structure": {"cell": {"a": 6.972, "b": 9.753, "c": 11.356, "alpha": 75.06, "beta": 74.82, "gamma": 86.28}, "sites": [["Ba", "2i", 0.1177, 0.3195, 0.1549], ["Ba", "2i", 0.3838, 0.5575, 0.3526], ["C", "2i", 0.0509, 0.2573, 0.4933], ["C", "2i", 0.1525, 0.6711, 0.0816], ["C", "2i", 0.1665, 0.1268, 0.4859], ["C", "2i", 0.1809, 0.0125, 0.5862], ["C", "2i", 0.1907, 0.8257, 0.0502], ["C", "2i", 0.2653, 0.9218, 0.9363], ["C", "2i", 0.2773, 0.0503, 0.9679], ["C", "2i", 0.2928, 0.9133, 0.5307], ["C", "2i", 0.3488, 0.7695, 0.5928], ["C", "2i", 0.3604, 0.1871, 0.881], ["O", "2i", 0.0612, 0.7368, 0.4013], ["O", "2i", 0.0698, 0.3562, 0.3933], ["O", "2i", 0.1344, 0.6168, 0.9957], ["O", "2i", 0.1421, 0.6018, 0.1931], ["O", "2i", 0.2288, 0.4485, 0.617], ["O", "2i", 0.2746, 0.7312, 0.711], ["O", "2i", 0.3466, 0.2965, 0.9231], ["O", "2i", 0.4428, 0.1847, 0.7685], ["O", "2i", 0.4604, 0.6966, 0.5267], ["O", "2i", 0.4808, 0.4168, 0.1555], ["N", "2i", 0.1625, 0.8983, 0.1406], ["N", "2i", 0.2119, 0.035, 0.0931], ["N", "2i", 0.2644, 0.1012, 0.3745], ["N", "2i", 0.3392, 0.9714, 0.4044], ["H", "2i", 0.117, 0.8554, 0.2361], ["H", "2i", 0.1209, 0.0026, 0.6856], ["H", "2i", 0.1221, 0.5195, 0.6225], ["H", "2i", 0.1558, 0.3599, 0.6489], ["H", "2i", 0.3092, 0.9, 0.8446], ["H", "2i", 0.4229, 0.9257, 0.3354], ["H", "2i", 0.449, 0.4976, 0.898], ["H", "2i", 0.4161, 0.6433, 0.8116]], "relaxed_in": "r²SCAN+rVV10", "starting_structure": "a measured one from the Crystallography Open Database"}, "ground_state": {"method": "r²SCAN+rVV10", "program": "dft", "energy_above_hull_meV_per_atom": 152, "magnetic_order": "none"}, "notes_on_the_results": {"notes": ["By Löwdin's projections, N1's p orbital along the axis of Vzz holds 1.08 electrons, and the two across it 1.38 each on average; N2's p orbital along the axis of Vzz holds 1.51 electrons, and the two across it 1.13 each on average; N3's p orbital along the axis of Vzz holds 1.52 electrons, and the two across it 1.12 each on average. These counts move charge from anions to cations, so they compare only between sites with like neighbours, and to about 0.03 electron. In our tests such counts followed large changes of a gradient, but not always those of about 10%.", "Where the asymmetry is near 1, Vzz's sign and axis say little."]}, "run_times": {"this_property": ["r²SCAN+rVV10 single point with electric field gradients (68 atoms, 60 k-points): 37 s on 16 vCPUs (AMD EPYC).", "r²SCAN+rVV10 single point (68 atoms, 60 k-points): 71 s on 16 vCPUs (AMD EPYC).", "Together these used 29 vCPU-minutes."]}}